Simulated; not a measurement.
{"series": "dissociative adsorption, as the crystal changes (reaction: BH₃(g) → BH₂* + H*; face: (001)-2×1; cover of the other sites: none; strain: that of growth on Si; at the two atoms of one dimer (bare Si and bare Si))", "what_changes": "the crystal", "about": "These values are gathered from the members' own records, and the series may have further members that aren't given here. A pair of members is compared in the methods that have both. The methods disagree on it if two put it in opposite orders, each by more than any stated margin, and it's otherwise too close to tell if one is within that margin. Signs are counted likewise. A percentage is null where the mean size is within the margin. Agreement between methods doesn't show that they're right.", "quantities": [{"quantity": "the barrier from the lowest earlier minimum on the surface to the saddle, in eV", "methods_and_checks": ["Plane-wave PAW DFT on slabs in the DFT code, with no zero-point terms. A learned potential proposed the structures, r²SCAN+rVV10 converged them, and any other method is a single point on those. This sort of step missed our check against measurements. Against 3 measured activation energies of hydrides' and HCl's sticking on Si(001) and Ge(001), with zero-point terms added and the lowest of our mechanisms for each, r²SCAN+rVV10 was off by 0.33 eV on average (98% of their mean size), and too low in each. On the same structures the error was 0.26 eV (77%) in HSE06-D3(BJ), 0.21 eV (62%) in rev-vdW-DF2, 0.19 eV (57%) in RPBE. An apparent activation energy of sticking is only a rough measure of the saddle's energy from the gas. RPBE has no dispersion term, so can put a state that dispersion binds, as it does a large adsorbed molecule, far too high. The methods' agreement is therefore also counted without it."], "members": [{"member": "Si", "note": "Its own record lists a doubt. In its lowest product a fragment is also bonded to a further atom of the surface, and other members may have missed such a form.", "r²SCAN+rVV10": 0.08, "HSE06-D3(BJ)": 0.08, "rev-vdW-DF2": 0.07, "RPBE": 0.08}, {"member": "Si₀.₂₅Ge₀.₇₅", "note": "Its own record lists a doubt. In its lowest product a fragment is also bonded to a further atom of the surface, and other members may have missed such a form.", "r²SCAN+rVV10": 0.08, "HSE06-D3(BJ)": 0.08, "rev-vdW-DF2": 0.08, "RPBE": 0.09}, {"member": "Si₀.₅Ge₀.₅", "note": "Its own record lists a doubt. In its lowest product a fragment is also bonded to a further atom of the surface, and other members may have missed such a form.", "r²SCAN+rVV10": 0.09, "HSE06-D3(BJ)": 0.09, "rev-vdW-DF2": 0.09, "RPBE": 0.1}, {"member": "Si₀.₇₅Ge₀.₂₅", "note": "Its own record lists a doubt. In its lowest product a fragment is also bonded to a further atom of the surface, and other members may have missed such a form.", "r²SCAN+rVV10": 0.09, "HSE06-D3(BJ)": 0.1, "rev-vdW-DF2": 0.09, "RPBE": 0.09}], "agreement": {"margin": 0.03, "all methods but RPBE": {"on_each_member's_sign": {"agree": 4, "disagree": 0}, "on_each_pair's_order": {"agree": 0, "disagree": 0, "too_close_to_tell": 6}}, "all methods": {"on_each_member's_sign": {"agree": 4, "disagree": 0}, "on_each_pair's_order": {"agree": 0, "disagree": 0, "too_close_to_tell": 6}}, "HSE06-D3(BJ) against r²SCAN+rVV10": {"on_each_member's_sign": {"agree": 4, "disagree": 0}, "on_each_pair's_order": {"agree": 0, "disagree": 0, "too_close_to_tell": 6}, "mean_difference": 0.0025, "mean_absolute_difference_as_percent_of_the_mean_size": 2.9, "mean_absolute_difference_in_changes_between_members_as_percent_of_their_mean_size": null}, "rev-vdW-DF2 against r²SCAN+rVV10": {"on_each_member's_sign": {"agree": 4, "disagree": 0}, "on_each_pair's_order": {"agree": 0, "disagree": 0, "too_close_to_tell": 6}, "mean_difference": -0.0025, "mean_absolute_difference_as_percent_of_the_mean_size": 2.9, "mean_absolute_difference_in_changes_between_members_as_percent_of_their_mean_size": null}, "RPBE against r²SCAN+rVV10": {"on_each_member's_sign": {"agree": 4, "disagree": 0}, "on_each_pair's_order": {"agree": 0, "disagree": 0, "too_close_to_tell": 6}, "mean_difference": 0.005, "mean_absolute_difference_as_percent_of_the_mean_size": 5.9, "mean_absolute_difference_in_changes_between_members_as_percent_of_their_mean_size": null}}}, {"quantity": "the largest rise on the whole way from the reactants to the products, any desorption included, in eV", "methods_and_checks": ["Plane-wave PAW DFT on slabs in the DFT code, with no zero-point terms. A learned potential proposed the structures, r²SCAN+rVV10 converged them, and any other method is a single point on those. This sort of step missed our check against measurements. Against 3 measured activation energies of hydrides' and HCl's sticking on Si(001) and Ge(001), with zero-point terms added and the lowest of our mechanisms for each, r²SCAN+rVV10 was off by 0.33 eV on average (98% of their mean size), and too low in each. On the same structures the error was 0.26 eV (77%) in HSE06-D3(BJ), 0.21 eV (62%) in rev-vdW-DF2, 0.19 eV (57%) in RPBE. An apparent activation energy of sticking is only a rough measure of the saddle's energy from the gas. RPBE has no dispersion term, so can put a state that dispersion binds, as it does a large adsorbed molecule, far too high. The methods' agreement is therefore also counted without it."], "members": [{"member": "Si", "note": "Its own record lists a doubt. In its lowest product a fragment is also bonded to a further atom of the surface, and other members may have missed such a form.", "r²SCAN+rVV10": 0.08, "HSE06-D3(BJ)": 0.08, "rev-vdW-DF2": 0.07, "RPBE": 0.08}, {"member": "Si₀.₂₅Ge₀.₇₅", "note": "Its own record lists a doubt. In its lowest product a fragment is also bonded to a further atom of the surface, and other members may have missed such a form.", "r²SCAN+rVV10": 0.08, "HSE06-D3(BJ)": 0.08, "rev-vdW-DF2": 0.08, "RPBE": 0.09}, {"member": "Si₀.₅Ge₀.₅", "note": "Its own record lists a doubt. In its lowest product a fragment is also bonded to a further atom of the surface, and other members may have missed such a form.", "r²SCAN+rVV10": 0.09, "HSE06-D3(BJ)": 0.09, "rev-vdW-DF2": 0.09, "RPBE": 0.1}, {"member": "Si₀.₇₅Ge₀.₂₅", "note": "Its own record lists a doubt. In its lowest product a fragment is also bonded to a further atom of the surface, and other members may have missed such a form.", "r²SCAN+rVV10": 0.09, "HSE06-D3(BJ)": 0.1, "rev-vdW-DF2": 0.09, "RPBE": 0.09}], "agreement": {"margin": 0.03, "all methods but RPBE": {"on_each_member's_sign": {"agree": 4, "disagree": 0}, "on_each_pair's_order": {"agree": 0, "disagree": 0, "too_close_to_tell": 6}}, "all methods": {"on_each_member's_sign": {"agree": 4, "disagree": 0}, "on_each_pair's_order": {"agree": 0, "disagree": 0, "too_close_to_tell": 6}}, "HSE06-D3(BJ) against r²SCAN+rVV10": {"on_each_member's_sign": {"agree": 4, "disagree": 0}, "on_each_pair's_order": {"agree": 0, "disagree": 0, "too_close_to_tell": 6}, "mean_difference": 0.0025, "mean_absolute_difference_as_percent_of_the_mean_size": 2.9, "mean_absolute_difference_in_changes_between_members_as_percent_of_their_mean_size": null}, "rev-vdW-DF2 against r²SCAN+rVV10": {"on_each_member's_sign": {"agree": 4, "disagree": 0}, "on_each_pair's_order": {"agree": 0, "disagree": 0, "too_close_to_tell": 6}, "mean_difference": -0.0025, "mean_absolute_difference_as_percent_of_the_mean_size": 2.9, "mean_absolute_difference_in_changes_between_members_as_percent_of_their_mean_size": null}, "RPBE against r²SCAN+rVV10": {"on_each_member's_sign": {"agree": 4, "disagree": 0}, "on_each_pair's_order": {"agree": 0, "disagree": 0, "too_close_to_tell": 6}, "mean_difference": 0.005, "mean_absolute_difference_as_percent_of_the_mean_size": 5.9, "mean_absolute_difference_in_changes_between_members_as_percent_of_their_mean_size": null}}}, {"quantity": "the saddle's energy from the gas, in eV", "methods_and_checks": ["Plane-wave PAW DFT on slabs in the DFT code, with no zero-point terms. A learned potential proposed the structures, r²SCAN+rVV10 converged them, and any other method is a single point on those. This sort of step missed our check against measurements. Against 3 measured activation energies of hydrides' and HCl's sticking on Si(001) and Ge(001), with zero-point terms added and the lowest of our mechanisms for each, r²SCAN+rVV10 was off by 0.33 eV on average (98% of their mean size), and too low in each. On the same structures the error was 0.26 eV (77%) in HSE06-D3(BJ), 0.21 eV (62%) in rev-vdW-DF2, 0.19 eV (57%) in RPBE. An apparent activation energy of sticking is only a rough measure of the saddle's energy from the gas. RPBE has no dispersion term, so can put a state that dispersion binds, as it does a large adsorbed molecule, far too high. The methods' agreement is therefore also counted without it."], "members": [{"member": "Si", "note": "Its own record lists a doubt. In its lowest product a fragment is also bonded to a further atom of the surface, and other members may have missed such a form.", "r²SCAN+rVV10": -2.11, "HSE06-D3(BJ)": -2.06, "rev-vdW-DF2": -1.88, "RPBE": -1.56}, {"member": "Si₀.₂₅Ge₀.₇₅", "note": "Its own record lists a doubt. In its lowest product a fragment is also bonded to a further atom of the surface, and other members may have missed such a form.", "r²SCAN+rVV10": -2.03, "HSE06-D3(BJ)": -1.98, "rev-vdW-DF2": -1.75, "RPBE": -1.44}, {"member": "Si₀.₅Ge₀.₅", "note": "Its own record lists a doubt. In its lowest product a fragment is also bonded to a further atom of the surface, and other members may have missed such a form.", "r²SCAN+rVV10": -2.04, "HSE06-D3(BJ)": -1.98, "rev-vdW-DF2": -1.76, "RPBE": -1.44}, {"member": "Si₀.₇₅Ge₀.₂₅", "note": "Its own record lists a doubt. In its lowest product a fragment is also bonded to a further atom of the surface, and other members may have missed such a form.", "r²SCAN+rVV10": -2.07, "HSE06-D3(BJ)": -2.01, "rev-vdW-DF2": -1.83, "RPBE": -1.51}], "agreement": {"margin": 0.03, "all methods but RPBE": {"on_each_member's_sign": {"agree": 4, "disagree": 0}, "on_each_pair's_order": {"agree": 3, "disagree": 0, "too_close_to_tell": 3}}, "all methods": {"on_each_member's_sign": {"agree": 4, "disagree": 0}, "on_each_pair's_order": {"agree": 3, "disagree": 0, "too_close_to_tell": 3}}, "HSE06-D3(BJ) against r²SCAN+rVV10": {"on_each_member's_sign": {"agree": 4, "disagree": 0}, "on_each_pair's_order": {"agree": 3, "disagree": 0, "too_close_to_tell": 3}, "mean_difference": 0.055, "mean_absolute_difference_as_percent_of_the_mean_size": 2.7, "mean_absolute_difference_in_changes_between_members_as_percent_of_their_mean_size": 14.8}, "rev-vdW-DF2 against r²SCAN+rVV10": {"on_each_member's_sign": {"agree": 4, "disagree": 0}, "on_each_pair's_order": {"agree": 4, "disagree": 0, "too_close_to_tell": 2}, "mean_difference": 0.257, "mean_absolute_difference_as_percent_of_the_mean_size": 12.5, "mean_absolute_difference_in_changes_between_members_as_percent_of_their_mean_size": 70.4}, "RPBE against r²SCAN+rVV10": {"on_each_member's_sign": {"agree": 4, "disagree": 0}, "on_each_pair's_order": {"agree": 4, "disagree": 0, "too_close_to_tell": 2}, "mean_difference": 0.575, "mean_absolute_difference_as_percent_of_the_mean_size": 27.9, "mean_absolute_difference_in_changes_between_members_as_percent_of_their_mean_size": 66.7}}}, {"quantity": "the adsorption energy, in eV", "methods_and_checks": ["Plane-wave PAW DFT on slabs in the DFT code, with no zero-point terms. A learned potential proposed the structures, r²SCAN+rVV10 converged them, and any other method is a single point on those. This sort of step missed our check against measurements. Against 3 measured activation energies of hydrides' and HCl's sticking on Si(001) and Ge(001), with zero-point terms added and the lowest of our mechanisms for each, r²SCAN+rVV10 was off by 0.33 eV on average (98% of their mean size), and too low in each. On the same structures the error was 0.26 eV (77%) in HSE06-D3(BJ), 0.21 eV (62%) in rev-vdW-DF2, 0.19 eV (57%) in RPBE. An apparent activation energy of sticking is only a rough measure of the saddle's energy from the gas. RPBE has no dispersion term, so can put a state that dispersion binds, as it does a large adsorbed molecule, far too high. The methods' agreement is therefore also counted without it."], "members": [{"member": "Si", "note": "Its own record lists a doubt. In its lowest product a fragment is also bonded to a further atom of the surface, and other members may have missed such a form.", "r²SCAN+rVV10": -2.19, "HSE06-D3(BJ)": -2.14, "rev-vdW-DF2": -1.95, "RPBE": -1.64}, {"member": "Si₀.₂₅Ge₀.₇₅", "note": "Its own record lists a doubt. In its lowest product a fragment is also bonded to a further atom of the surface, and other members may have missed such a form.", "r²SCAN+rVV10": -2.11, "HSE06-D3(BJ)": -2.06, "rev-vdW-DF2": -1.83, "RPBE": -1.53}, {"member": "Si₀.₅Ge₀.₅", "note": "Its own record lists a doubt. In its lowest product a fragment is also bonded to a further atom of the surface, and other members may have missed such a form.", "r²SCAN+rVV10": -2.12, "HSE06-D3(BJ)": -2.07, "rev-vdW-DF2": -1.86, "RPBE": -1.55}, {"member": "Si₀.₇₅Ge₀.₂₅", "note": "Its own record lists a doubt. In its lowest product a fragment is also bonded to a further atom of the surface, and other members may have missed such a form.", "r²SCAN+rVV10": -2.16, "HSE06-D3(BJ)": -2.11, "rev-vdW-DF2": -1.92, "RPBE": -1.6}], "agreement": {"margin": 0.03, "all methods but RPBE": {"on_each_member's_sign": {"agree": 4, "disagree": 0}, "on_each_pair's_order": {"agree": 4, "disagree": 0, "too_close_to_tell": 2}}, "all methods": {"on_each_member's_sign": {"agree": 4, "disagree": 0}, "on_each_pair's_order": {"agree": 4, "disagree": 0, "too_close_to_tell": 2}}, "HSE06-D3(BJ) against r²SCAN+rVV10": {"on_each_member's_sign": {"agree": 4, "disagree": 0}, "on_each_pair's_order": {"agree": 4, "disagree": 0, "too_close_to_tell": 2}, "mean_difference": 0.05, "mean_absolute_difference_as_percent_of_the_mean_size": 2.3, "mean_absolute_difference_in_changes_between_members_as_percent_of_their_mean_size": 0.0}, "rev-vdW-DF2 against r²SCAN+rVV10": {"on_each_member's_sign": {"agree": 4, "disagree": 0}, "on_each_pair's_order": {"agree": 4, "disagree": 0, "too_close_to_tell": 2}, "mean_difference": 0.255, "mean_absolute_difference_as_percent_of_the_mean_size": 11.9, "mean_absolute_difference_in_changes_between_members_as_percent_of_their_mean_size": 50.0}, "RPBE against r²SCAN+rVV10": {"on_each_member's_sign": {"agree": 4, "disagree": 0}, "on_each_pair's_order": {"agree": 4, "disagree": 0, "too_close_to_tell": 2}, "mean_difference": 0.565, "mean_absolute_difference_as_percent_of_the_mean_size": 26.3, "mean_absolute_difference_in_changes_between_members_as_percent_of_their_mean_size": 35.7}}}, {"quantity": "the reaction energy, in eV", "methods_and_checks": ["Plane-wave PAW DFT on slabs in the DFT code, with no zero-point terms. A learned potential proposed the structures, r²SCAN+rVV10 converged them, and any other method is a single point on those. This sort of step missed our check against measurements. Against 3 measured activation energies of hydrides' and HCl's sticking on Si(001) and Ge(001), with zero-point terms added and the lowest of our mechanisms for each, r²SCAN+rVV10 was off by 0.33 eV on average (98% of their mean size), and too low in each. On the same structures the error was 0.26 eV (77%) in HSE06-D3(BJ), 0.21 eV (62%) in rev-vdW-DF2, 0.19 eV (57%) in RPBE. An apparent activation energy of sticking is only a rough measure of the saddle's energy from the gas. RPBE has no dispersion term, so can put a state that dispersion binds, as it does a large adsorbed molecule, far too high. The methods' agreement is therefore also counted without it."], "members": [{"member": "Si", "note": "Its own record lists a doubt. In its lowest product a fragment is also bonded to a further atom of the surface, and other members may have missed such a form.", "r²SCAN+rVV10": -2.48, "HSE06-D3(BJ)": -2.36, "rev-vdW-DF2": -2.23, "RPBE": -1.83}, {"member": "Si₀.₂₅Ge₀.₇₅", "note": "Its own record lists a doubt. In its lowest product a fragment is also bonded to a further atom of the surface, and other members may have missed such a form.", "r²SCAN+rVV10": -2.32, "HSE06-D3(BJ)": -2.24, "rev-vdW-DF2": -2.08, "RPBE": -1.7}, {"member": "Si₀.₅Ge₀.₅", "note": "Its own record lists a doubt. In its lowest product a fragment is also bonded to a further atom of the surface, and other members may have missed such a form.", "r²SCAN+rVV10": -2.48, "HSE06-D3(BJ)": -2.35, "rev-vdW-DF2": -2.18, "RPBE": -1.79}, {"member": "Si₀.₇₅Ge₀.₂₅", "note": "Its own record lists a doubt. In its lowest product a fragment is also bonded to a further atom of the surface, and other members may have missed such a form.", "r²SCAN+rVV10": -2.41, "HSE06-D3(BJ)": -2.29, "rev-vdW-DF2": -2.15, "RPBE": -1.76}], "agreement": {"margin": 0.03, "all methods but RPBE": {"on_each_member's_sign": {"agree": 4, "disagree": 0}, "on_each_pair's_order": {"agree": 4, "disagree": 0, "too_close_to_tell": 2}}, "all methods": {"on_each_member's_sign": {"agree": 4, "disagree": 0}, "on_each_pair's_order": {"agree": 4, "disagree": 0, "too_close_to_tell": 2}}, "HSE06-D3(BJ) against r²SCAN+rVV10": {"on_each_member's_sign": {"agree": 4, "disagree": 0}, "on_each_pair's_order": {"agree": 5, "disagree": 0, "too_close_to_tell": 1}, "mean_difference": 0.112, "mean_absolute_difference_as_percent_of_the_mean_size": 4.6, "mean_absolute_difference_in_changes_between_members_as_percent_of_their_mean_size": 27.3}, "rev-vdW-DF2 against r²SCAN+rVV10": {"on_each_member's_sign": {"agree": 4, "disagree": 0}, "on_each_pair's_order": {"agree": 4, "disagree": 0, "too_close_to_tell": 2}, "mean_difference": 0.262, "mean_absolute_difference_as_percent_of_the_mean_size": 10.8, "mean_absolute_difference_in_changes_between_members_as_percent_of_their_mean_size": 34.5}, "RPBE against r²SCAN+rVV10": {"on_each_member's_sign": {"agree": 4, "disagree": 0}, "on_each_pair's_order": {"agree": 4, "disagree": 0, "too_close_to_tell": 2}, "mean_difference": 0.652, "mean_absolute_difference_as_percent_of_the_mean_size": 26.9, "mean_absolute_difference_in_changes_between_members_as_percent_of_their_mean_size": 38.2}}}]}